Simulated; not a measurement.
{"formula": "LaNiZn2", "space_group": "R3m", "property": "relaxed structure and formation energy", "method": {"name": "r²SCAN", "program": "dft", "known_error": "On alloys and other crystals with few anions or none in our tests, it missed measured formation enthalpies by 0.05 eV per atom and volumes by 1.5% on average. Its competing phases and elements may have used any of our builds. Put on one zero, their energies agreed within 0.13 meV per atom in nine of ten, but about one magnetic run in fifty ended in another state."}, "notes": ["A learned potential took the relaxation's first steps, and DFT finished it. No distortion of lower symmetry was looked for, except any that an order of spins or orbitals brings, so the crystal may be unstable against one.", "The hull is built from a list of measured and predicted phases of these elements, in the same method. Most of those were relaxed by a learned potential and then loosely by DFT, which in a few left the potential's cell as it was.", "In our tests the cohesive energies of 22 transition metals missed by 0.4 eV per atom on average, and a compound carries its elements' errors in proportion.", "The states at the Fermi level are averaged over about 0.1 eV.", "A label such as Zn1 counts that element's sites, in the structure's order.", "The formation energy is relative to double hcp La, ferromagnetic fcc Ni and hcp Zn."], "structure": {"cell": {"a": 4.279, "c": 14.818}, "sites": [["La", "3a", 0, 0, 0], ["Ni", "3a", 0, 0, 0.1852], ["Zn", "3a", 0, 0, 0.5185], ["Zn", "3a", 0, 0, 0.7998]], "relaxed_in": "r²SCAN", "before_relaxation": {"source": "a calculated one from the Alexandria database", "space_group": "R3m", "cell": {"a": 4.337, "c": 14.734}, "sites": [["La", "3a", 0, 0, 0], ["Ni", "3a", 0, 0, 0.1891], ["Zn", "3a", 0, 0, 0.5191], ["Zn", "3a", 0, 0, 0.7976]]}}, "values": {"formation_energy_eV_per_atom": -0.334, "energy_above_hull_meV_per_atom": 72, "cohesive_energy_eV_per_atom": 3.22, "band_gap_eV": 0.0, "states_at_fermi_level_per_eV_per_atom": 0.73, "unenhanced_sommerfeld_coefficient_mJ_per_K2_per_mol_of_atoms": 1.72, "density_g_per_cm3": 6.96, "volume_Å3_per_atom": 19.58, "magnetic_order": "none", "dimensions_of_bonding": 3, "is_polar": true, "nearest_neighbours_Å": {"Ni–Zn": 2.47, "Zn–Zn": 2.59, "La–Ni": 2.74}, "neighbours": {"La": "4 Ni (1 at 2.74 and 3 at 3.30 Å) and 7 Zn (1 at 2.97, 3 at 3.16 and 3 at 3.30 Å)", "Ni": "6 Zn (3 at 2.47 and 3 at 2.59 Å) and 4 La (1 at 2.74 and 3 at 3.30 Å)", "Zn1": "3 Ni at 2.47 Å, 3 Zn at 2.59 Å and 3 La at 3.30 Å", "Zn2": "3 Zn at 2.59 Å, 3 Ni at 2.59 Å and 4 La (1 at 2.97 and 3 at 3.16 Å)"}, "lowest_mixture_of_other_formulas": [{"formula": "LaZn2", "space_group": "Imma", "share_of_atoms": 0.5, "formation_energy_eV_per_atom": -0.4, "structure_is_from": "the Materials Project"}, {"formula": "LaNi3Zn2", "space_group": "P6/mmm", "share_of_atoms": 0.5, "formation_energy_eV_per_atom": -0.365, "structure_is_by_analogy": true}], "energy_above_that_mixture_meV_per_atom": 49}, "notes_on_the_results": {"notes": ["The crystal lies 72 meV per atom above another structure of this formula, one built by analogy with a form of LaMg₂Ni, in space group Cmcm. That structure has a formation energy of −0.406 eV per atom and 18.4 Å³ per atom, and is listed with 8 atoms in its primitive cell. On its own mesh of k-points, that structure's gap is zero in r²SCAN.", "No lower state came from starting with parallel or opposed spins."]}, "run_times": {"relaxation_and_ground_state": ["The learned potential PET-OMat, first guess at the structure, which DFT may not use (4 atoms): 6 s on 4 vCPUs (AMD EPYC).", "r²SCAN single point, 8 runs: from 8 s (4 atoms, 448 k-points, light settings) to 44 s (8 atoms, 224 k-points, spin-polarised, light settings) on 4 vCPUs (Intel Xeon), summing to 2.5 min.", "r²SCAN single point (8 atoms, 256 k-points, spin-polarised, light settings): 12 s on 16 vCPUs (Intel Xeon).", "r²SCAN relaxation (4 atoms, 675 k-points, 5 steps): 25 s on 4 vCPUs (Intel Xeon).", "r²SCAN relaxation (4 atoms, 3,125 k-points, 5 steps): 28 s on 16 vCPUs (Intel Xeon).", "r²SCAN single point with band energies (4 atoms, 675 k-points, bands at 292 k-points): 34 s on 4 vCPUs (Intel Xeon).", "Together these used 25 vCPU-minutes."]}}